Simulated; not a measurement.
{"formula": "C14H12INTe", "space_group": "P-1", "property": "electric field gradients and quadrupole couplings", "method": {"name": "r²SCAN+rVV10", "program": "dft", "known_error": "In our tests on 74 crystals, 83 quadrupole couplings of various elements lay typically 10% from the measured ones, and within 25% four times in five, though small ones can be far off."}, "notes": ["The gradients are for atoms at rest. Vzz is the tensor's principal value of largest size. A coupling is the size of eQVzz/h, for the isotope's tabulated quadrupole moment Q (Stone, IAEA, INDC(NDS)-0833, 2021). A site's number counts its element's sites in the structure's order.", "Spin–orbit coupling is left out, which can move the gradients at and beside Te and I. In our tests it moved some heavy elements' by next to nothing, and Bi's in Bi₂Se₃ by over half.", "Our tests had no ²H, and no ¹⁴N in a molecule. Where water or a CH₃, NH₃ or NH₄ group turns, a measured coupling is an average, and can be far smaller.", "The remaining notes are on the crystal's structure and ground state.", "In a crystal of molecules, the gap in r²SCAN+rVV10 was typically 35 to 45% narrower than by G₀W₀ in our tests."], "caution": "Some of these results are doubtful; see the notes after them.", "values": {"sites": {"C1": {"Vzz_1e21_V_per_m2": 3.1, "asymmetry": 0.27}, "C2": {"Vzz_1e21_V_per_m2": 2.97, "asymmetry": 0.05}, "C3": {"Vzz_1e21_V_per_m2": 3.09, "asymmetry": 0.66}, "C4": {"Vzz_1e21_V_per_m2": 1.93, "asymmetry": 0.41}, "C5": {"Vzz_1e21_V_per_m2": 2.66, "asymmetry": 0.23}, "C6": {"Vzz_1e21_V_per_m2": 2.65, "asymmetry": 0.17}, "C7": {"Vzz_1e21_V_per_m2": -2.77, "asymmetry": 0.3}, "C8": {"Vzz_1e21_V_per_m2": 0.75, "asymmetry": 0.33}, "C9": {"Vzz_1e21_V_per_m2": 3.16, "asymmetry": 0.22}, "C10": {"Vzz_1e21_V_per_m2": 3.43, "asymmetry": 0.03}, "C11": {"Vzz_1e21_V_per_m2": 2.8, "asymmetry": 0.12}, "C12": {"Vzz_1e21_V_per_m2": 2.76, "asymmetry": 0.25}, "C13": {"Vzz_1e21_V_per_m2": -2.38, "asymmetry": 0.74}, "C14": {"Vzz_1e21_V_per_m2": 2.78, "asymmetry": 0.25}, "H1": {"Vzz_1e21_V_per_m2": 2.85, "asymmetry": 0.07, "isotope": "2H", "quadrupole_coupling_size_MHz": 0.197, "highest_NQR_line_MHz": 0.151}, "H2": {"Vzz_1e21_V_per_m2": 2.86, "asymmetry": 0.06, "isotope": "2H", "quadrupole_coupling_size_MHz": 0.197, "highest_NQR_line_MHz": 0.151}, "H3": {"Vzz_1e21_V_per_m2": 2.74, "asymmetry": 0.07, "isotope": "2H", "quadrupole_coupling_size_MHz": 0.19, "highest_NQR_line_MHz": 0.146}, "H4": {"Vzz_1e21_V_per_m2": 2.71, "asymmetry": 0.02, "isotope": "2H", "quadrupole_coupling_size_MHz": 0.188, "highest_NQR_line_MHz": 0.141}, "H5": {"Vzz_1e21_V_per_m2": 2.86, "asymmetry": 0.06, "isotope": "2H", "quadrupole_coupling_size_MHz": 0.198, "highest_NQR_line_MHz": 0.151}, "H6": {"Vzz_1e21_V_per_m2": 2.8, "asymmetry": 0.08, "isotope": "2H", "quadrupole_coupling_size_MHz": 0.193, "highest_NQR_line_MHz": 0.149}, "H7": {"Vzz_1e21_V_per_m2": 2.79, "asymmetry": 0.06, "isotope": "2H", "quadrupole_coupling_size_MHz": 0.193, "highest_NQR_line_MHz": 0.148}, "H8": {"Vzz_1e21_V_per_m2": 2.88, "asymmetry": 0.06, "isotope": "2H", "quadrupole_coupling_size_MHz": 0.199, "highest_NQR_line_MHz": 0.153}, "H9": {"Vzz_1e21_V_per_m2": 2.8, "asymmetry": 0.07, "isotope": "2H", "quadrupole_coupling_size_MHz": 0.194, "highest_NQR_line_MHz": 0.148}, "H10": {"Vzz_1e21_V_per_m2": 2.82, "asymmetry": 0.04, "isotope": "2H", "quadrupole_coupling_size_MHz": 0.195, "highest_NQR_line_MHz": 0.148}, "H11": {"Vzz_1e21_V_per_m2": 2.78, "asymmetry": 0.04, "isotope": "2H", "quadrupole_coupling_size_MHz": 0.192, "highest_NQR_line_MHz": 0.146}, "H12": {"Vzz_1e21_V_per_m2": 2.81, "asymmetry": 0.06, "isotope": "2H", "quadrupole_coupling_size_MHz": 0.194, "highest_NQR_line_MHz": 0.149}, "N": {"Vzz_1e21_V_per_m2": -2.92, "asymmetry": 0.74, "isotope": "14N", "quadrupole_coupling_size_MHz": 1.44, "highest_NQR_line_MHz": 1.35}, "Te": {"Vzz_1e21_V_per_m2": -94.2, "asymmetry": 0.88}, "I": {"Vzz_1e21_V_per_m2": 45.9, "asymmetry": 0.09, "Vzz_axis": "towards a neighbouring Te", "isotope": "127I", "quadrupole_coupling_size_MHz": 763, "highest_NQR_line_MHz": 229}}}, "structure": {"cell": {"a": 7.798, "b": 9.928, "c": 9.846, "alpha": 73.11, "beta": 76.92, "gamma": 68.65}, "sites": [["C", "2i", 0.0776, 0.2342, 0.4091], ["C", "2i", 0.1159, 0.2851, 0.2632], ["C", "2i", 0.1445, 0.03, 0.6258], ["C", "2i", 0.1736, 0.0878, 0.4752], ["C", "2i", 0.2185, 0.8975, 0.9263], ["C", "2i", 0.2262, 0.8202, 0.0682], ["C", "2i", 0.2388, 0.8212, 0.8219], ["C", "2i", 0.2574, 0.5858, 0.2631], ["C", "2i", 0.2528, 0.6678, 0.1096], ["C", "2i", 0.2497, 0.1911, 0.1814], ["C", "2i", 0.2746, 0.5935, 0.003], ["C", "2i", 0.2689, 0.6685, 0.8608], ["C", "2i", 0.3096, 0.9933, 0.3918], ["C", "2i", 0.3462, 0.0463, 0.2447], ["H", "2i", 0.0249, 0.6936, 0.5261], ["H", "2i", 0.0423, 0.3981, 0.2123], ["H", "2i", 0.0478, 0.0981, 0.6971], ["H", "2i", 0.1175, 0.5862, 0.3157], ["H", "2i", 0.2158, 0.8796, 0.148], ["H", "2i", 0.2023, 0.0152, 0.8963], ["H", "2i", 0.2799, 0.231, 0.0665], ["H", "2i", 0.2997, 0.4746, 0.0312], ["H", "2i", 0.2847, 0.6086, 0.7801], ["H", "2i", 0.343, 0.4697, 0.2715], ["H", "2i", 0.312, 0.6354, 0.3221], ["H", "2i", 0.451, 0.9755, 0.1799], ["N", "2i", 0.2393, 0.8925, 0.6758], ["Te", "2i", 0.4402, 0.7821, 0.5114], ["I", "2i", 0.2898, 0.3134, 0.7357]], "relaxed_in": "r²SCAN+rVV10", "starting_structure": "a measured one from the Crystallography Open Database"}, "ground_state": {"method": "r²SCAN+rVV10", "program": "dft", "energy_above_hull_meV_per_atom": 196, "magnetic_order": "none"}, "notes_on_the_results": {"notes": ["By Löwdin's projections, I's p orbital along the axis of Vzz holds 1.59 electrons, and the two across it 1.93 each on average. These counts move charge from anions to cations, so they compare only between sites with like neighbours, and to about 0.03 electron. In our tests such counts followed large changes of a gradient, but not always those of about 10%.", "Where the asymmetry is near 1, Vzz's sign and axis say little.", "The remaining notes are on the crystal's structure and ground state.", "Its volume ends 5% smaller than in the measured structure from which it began. The calculation leaves out thermal and zero-point expansion."]}, "run_times": {"this_property": ["r²SCAN+rVV10 single point with electric field gradients (58 atoms, 60 k-points): 31 s on 16 vCPUs (Intel Xeon).", "r²SCAN+rVV10 single point (58 atoms, 60 k-points): 69 s on 16 vCPUs (Intel Xeon).", "Together these used 27 vCPU-minutes."]}}